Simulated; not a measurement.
{"series": "Core levels of the products of the adsorption of compounds of Hf on hydroxylated anatase TiO₂(001), with 4.7 terminal OH per nm²", "what_changes": "the ligands", "about": "These values are gathered from the members' own records, and the series may have further members that aren't given here. A pair of members is compared in the methods that have both. The methods disagree on it if two put it in opposite orders, each by more than any stated margin, and it's otherwise too close to tell if one is within that margin. Signs are counted likewise. A percentage is null where the mean size is within the margin. Agreement between methods doesn't show that they're right.", "quantities": [{"quantity": "Hf 4f7/2 binding energy from the clean face's vacuum level, in eV", "methods_and_checks": ["Plane-wave PAW DFT in VASP 6.6.1, as the difference of total energies with and without a core hole, corrected on a surface for the hole's periodic images. Each functional takes the same structure, which r²SCAN+rVV10 in our DFT code relaxed, mostly from a learned potential's proposal. Each element's binding energies are tied to one measured line, so the functionals' agreement on their size shows little, and it's their changes between members that test them. The runs have a frozen core, and on our test molecules r²SCAN's 2p shifts of Al, Si, P and S were on average 6 to 7% larger than all-electron PySCF's, by up to 0.6 eV, and some metals' were off by as large a share or more. A small shift whose initial- and final-state parts nearly cancel can be off by a larger one. A member with unlike atoms of an element gives the sort that its note names. Unless the quantity names an element, that atom can be of another element from one member to the next, as the one that binds comes first. Outside metals each face has its own zero, its vacuum level, so a change of binding energy between faces includes that of their potentials, and spectra wouldn't show it as it stands. Members can differ in their site and coverage, and their own records have the known errors."], "members": [{"member": "Hf(NMe2)4", "note": "4f7/2 of Hf in C8H25HfN4, bonded to 4 N, and to 2 O of the surface; its sort is unchecked against measurements", "r²SCAN": 21.4, "HSE06": 21.43, "PBEsol": 21.04}, {"member": "HfCp(NMe2)3", "note": "4f7/2 of Hf in C11H24HfN3, bonded to 3 N and 5 C, and to O of the surface; its sort is unchecked against measurements", "r²SCAN": 20.88, "HSE06": 20.84, "PBEsol": 20.57}], "agreement": {"margin": 0.1, "all methods": {"on_each_member's_sign": {"agree": 2, "disagree": 0}, "on_each_pair's_order": {"agree": 1, "disagree": 0}}, "HSE06 against r²SCAN": {"on_each_member's_sign": {"agree": 2, "disagree": 0}, "on_each_pair's_order": {"agree": 1, "disagree": 0}, "mean_difference": -0.005, "mean_absolute_difference_as_percent_of_the_mean_size": 0.2, "mean_absolute_difference_in_changes_between_members_as_percent_of_their_mean_size": 13.5}, "PBEsol against r²SCAN": {"on_each_member's_sign": {"agree": 2, "disagree": 0}, "on_each_pair's_order": {"agree": 1, "disagree": 0}, "mean_difference": -0.335, "mean_absolute_difference_as_percent_of_the_mean_size": 1.6, "mean_absolute_difference_in_changes_between_members_as_percent_of_their_mean_size": 9.6}}}, {"quantity": "shift of the named atom's line from the free molecule's, in eV", "methods_and_checks": ["Plane-wave PAW DFT in VASP 6.6.1, as the difference of total energies with and without a core hole, corrected on a surface for the hole's periodic images. Each functional takes the same structure, which r²SCAN+rVV10 in our DFT code relaxed, mostly from a learned potential's proposal. Each element's binding energies are tied to one measured line, so the functionals' agreement on their size shows little, and it's their changes between members that test them. The runs have a frozen core, and on our test molecules r²SCAN's 2p shifts of Al, Si, P and S were on average 6 to 7% larger than all-electron PySCF's, by up to 0.6 eV, and some metals' were off by as large a share or more. A small shift whose initial- and final-state parts nearly cancel can be off by a larger one. A member with unlike atoms of an element gives the sort that its note names. Unless the quantity names an element, that atom can be of another element from one member to the next, as the one that binds comes first. Outside metals each face has its own zero, its vacuum level, so a change of binding energy between faces includes that of their potentials, and spectra wouldn't show it as it stands. Members can differ in their site and coverage, and their own records have the known errors."], "members": [{"member": "Hf(NMe2)4", "note": "4f7/2 of Hf in C8H25HfN4, bonded to 4 N, and to 2 O of the surface; counted from free Hf(NMe2)4's Hf bonded to 4 N; its sort is unchecked against measurements", "r²SCAN": 1.21, "HSE06": 1.24, "PBEsol": 1.12}, {"member": "HfCp(NMe2)3", "note": "4f7/2 of Hf in C11H24HfN3, bonded to 3 N and 5 C, and to O of the surface; counted from free HfCp(NMe2)3's Hf bonded to 3 N and 5 C; its sort is unchecked against measurements", "r²SCAN": 0.44, "HSE06": 0.46, "PBEsol": 0.4}], "agreement": {"margin": 0.1, "all methods": {"on_each_member's_sign": {"agree": 2, "disagree": 0}, "on_each_pair's_order": {"agree": 1, "disagree": 0}}, "HSE06 against r²SCAN": {"on_each_member's_sign": {"agree": 2, "disagree": 0}, "on_each_pair's_order": {"agree": 1, "disagree": 0}, "mean_difference": 0.025, "mean_absolute_difference_as_percent_of_the_mean_size": 3.0, "mean_absolute_difference_in_changes_between_members_as_percent_of_their_mean_size": 1.3}, "PBEsol against r²SCAN": {"on_each_member's_sign": {"agree": 2, "disagree": 0}, "on_each_pair's_order": {"agree": 1, "disagree": 0}, "mean_difference": -0.065, "mean_absolute_difference_as_percent_of_the_mean_size": 7.9, "mean_absolute_difference_in_changes_between_members_as_percent_of_their_mean_size": 6.5}}}, {"quantity": "N 1s binding energy from the clean face's vacuum level, in eV", "methods_and_checks": ["Plane-wave PAW DFT in VASP 6.6.1, as the difference of total energies with and without a core hole, corrected on a surface for the hole's periodic images. Each functional takes the same structure, which r²SCAN+rVV10 in our DFT code relaxed, mostly from a learned potential's proposal. Each element's binding energies are tied to one measured line, so the functionals' agreement on their size shows little, and it's their changes between members that test them. The runs have a frozen core, and on our test molecules r²SCAN's 2p shifts of Al, Si, P and S were on average 6 to 7% larger than all-electron PySCF's, by up to 0.6 eV, and some metals' were off by as large a share or more. A small shift whose initial- and final-state parts nearly cancel can be off by a larger one. A member with unlike atoms of an element gives the sort that its note names. Unless the quantity names an element, that atom can be of another element from one member to the next, as the one that binds comes first. Outside metals each face has its own zero, its vacuum level, so a change of binding energy between faces includes that of their potentials, and spectra wouldn't show it as it stands. Members can differ in their site and coverage, and their own records have the known errors."], "members": [{"member": "Hf(NMe2)4", "note": "1s of N in C8H25HfN4, bonded to 2 C and Hf, and to Ti of the surface; its sort is unchecked against measurements", "r²SCAN": 403.15, "HSE06": 403.3, "PBEsol": 403.29}, {"member": "HfCp(NMe2)3", "note": "1s of N in C11H24HfN3, bonded to H, 2 C and Hf; its sort is unchecked against measurements", "r²SCAN": 405.05, "HSE06": 405.14, "PBEsol": 405.1}], "agreement": {"margin": 0.1, "all methods": {"on_each_member's_sign": {"agree": 2, "disagree": 0}, "on_each_pair's_order": {"agree": 1, "disagree": 0}}, "HSE06 against r²SCAN": {"on_each_member's_sign": {"agree": 2, "disagree": 0}, "on_each_pair's_order": {"agree": 1, "disagree": 0}, "mean_difference": 0.12, "mean_absolute_difference_as_percent_of_the_mean_size": 0.0, "mean_absolute_difference_in_changes_between_members_as_percent_of_their_mean_size": 3.2}, "PBEsol against r²SCAN": {"on_each_member's_sign": {"agree": 2, "disagree": 0}, "on_each_pair's_order": {"agree": 1, "disagree": 0}, "mean_difference": 0.095, "mean_absolute_difference_as_percent_of_the_mean_size": 0.0, "mean_absolute_difference_in_changes_between_members_as_percent_of_their_mean_size": 4.7}}}, {"quantity": "C 1s binding energy from the clean face's vacuum level, in eV", "methods_and_checks": ["Plane-wave PAW DFT in VASP 6.6.1, as the difference of total energies with and without a core hole, corrected on a surface for the hole's periodic images. Each functional takes the same structure, which r²SCAN+rVV10 in our DFT code relaxed, mostly from a learned potential's proposal. Each element's binding energies are tied to one measured line, so the functionals' agreement on their size shows little, and it's their changes between members that test them. The runs have a frozen core, and on our test molecules r²SCAN's 2p shifts of Al, Si, P and S were on average 6 to 7% larger than all-electron PySCF's, by up to 0.6 eV, and some metals' were off by as large a share or more. A small shift whose initial- and final-state parts nearly cancel can be off by a larger one. A member with unlike atoms of an element gives the sort that its note names. Unless the quantity names an element, that atom can be of another element from one member to the next, as the one that binds comes first. Outside metals each face has its own zero, its vacuum level, so a change of binding energy between faces includes that of their potentials, and spectra wouldn't show it as it stands. Members can differ in their site and coverage, and their own records have the known errors."], "members": [{"member": "Hf(NMe2)4", "note": "1s of C in C8H25HfN4, bonded to 3 H and N; its sort is unchecked against measurements", "r²SCAN": 290.66, "HSE06": 290.7, "PBEsol": 290.59}, {"member": "HfCp(NMe2)3", "note": "1s of C in C11H24HfN3, bonded to H, 2 C and Hf; its sort is unchecked against measurements", "r²SCAN": 289.77, "HSE06": 289.88, "PBEsol": 289.82}], "agreement": {"margin": 0.1, "all methods": {"on_each_member's_sign": {"agree": 2, "disagree": 0}, "on_each_pair's_order": {"agree": 1, "disagree": 0}}, "HSE06 against r²SCAN": {"on_each_member's_sign": {"agree": 2, "disagree": 0}, "on_each_pair's_order": {"agree": 1, "disagree": 0}, "mean_difference": 0.075, "mean_absolute_difference_as_percent_of_the_mean_size": 0.0, "mean_absolute_difference_in_changes_between_members_as_percent_of_their_mean_size": 7.9}, "PBEsol against r²SCAN": {"on_each_member's_sign": {"agree": 2, "disagree": 0}, "on_each_pair's_order": {"agree": 1, "disagree": 0}, "mean_difference": -0.01, "mean_absolute_difference_as_percent_of_the_mean_size": 0.0, "mean_absolute_difference_in_changes_between_members_as_percent_of_their_mean_size": 13.5}}}, {"quantity": "shift from the substrate's own line, of a surface atom that the species has changed, in eV", "methods_and_checks": ["Plane-wave PAW DFT in VASP 6.6.1, as the difference of total energies with and without a core hole, corrected on a surface for the hole's periodic images. Each functional takes the same structure, which r²SCAN+rVV10 in our DFT code relaxed, mostly from a learned potential's proposal. Each element's binding energies are tied to one measured line, so the functionals' agreement on their size shows little, and it's their changes between members that test them. The runs have a frozen core, and on our test molecules r²SCAN's 2p shifts of Al, Si, P and S were on average 6 to 7% larger than all-electron PySCF's, by up to 0.6 eV, and some metals' were off by as large a share or more. A small shift whose initial- and final-state parts nearly cancel can be off by a larger one. A member with unlike atoms of an element gives the sort that its note names. Unless the quantity names an element, that atom can be of another element from one member to the next, as the one that binds comes first. Outside metals each face has its own zero, its vacuum level, so a change of binding energy between faces includes that of their potentials, and spectra wouldn't show it as it stands. Members can differ in their site and coverage, and their own records have the known errors."], "members": [{"member": "Hf(NMe2)4", "note": "2p3/2 of surface Ti bonded to 5 O, and to N of the species; its own record has a doubt; its sort is unchecked against measurements. Its energy was slow to settle, probably as electrons drifted into a level that the hole pulls down, so every functional's value may include some or all of that transfer.", "PBEsol": -0.29}, {"member": "HfCp(NMe2)3", "note": "1s of surface O bonded to Ti, and to Hf of the species; its sort is unchecked against measurements", "r²SCAN": -0.46, "HSE06": -0.54, "PBEsol": -0.37}]}]}